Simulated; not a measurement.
{"formula": "IrGaB", "space_group": "Cmcm", "property": "optical response and colour of a metal", "method": {"name": "r²SCAN", "program": "dft", "known_error": "In our tests on 21 metals, its reflectance near 633 nm missed the measured one by 4 percentage points in the median, but by 19 to 28 in copper, TiN and AuAl₂, and in an earlier test by 38 in VN."}, "notes": ["The spectrum is that of independent particles, without local fields or spin–orbit coupling. The free electrons' damping isn't calculated, but taken as 0.1 eV. The transitions between bands are smeared by 0.1 eV, and their lifetimes, which would smooth peaks and dips, are left out.", "A reflectance is a flat surface's at normal incidence, and the colour is that of its mirror reflection in daylight. They and ε are means over polarisations. The film is free-standing and has that mean ε, and the sunlight is AM1.5G. The sphere is far smaller than the wavelength, and a value for a range is a mean over photon energy. The dip is the lowest clear local minimum from 390 to 750 nm, and its place is only rough.", "The lowest plasmon is taken as the first energy at which ε₁ rises through zero with an ε₂ under 2, or under 5 if that zero is sharp. The strongest peak of energy loss can lie far higher. Over 8 eV ε₁ often grazes zero, so the plasmon can be many eV wide, and another zero could have counted. Its energy hasn't been tested against measurement."], "values": {"unscreened_plasma_energy_of_free_electrons_eV": 4.2, "least_unscreened_plasma_energy_over_polarisations_eV": 3.05, "polarisation_of_plasmon_and_onset": "along c", "lowest_plasmon_eV": 22.2, "interband_onset_eV": null, "reflectance_percent": {"450 nm": 44, "550 nm": 45, "633 nm": 46, "650 nm": 46}, "permittivity_at_633_nm": {"ε1": 10, "ε2": 19}, "dip_in_reflectance": {"wavelength_nm": 500, "reflectance_percent": 44}, "interband_ε2": {"0.5 eV": 20, "0.75 eV": 22, "1 eV": 16, "1.25 eV": 15, "1.5 eV": 15, "2 eV": 18, "3 eV": 16, "5 eV": 13}, "colour_CIELAB": {"L*": 73, "a*": 2, "b*": 1, "C*": 2}, "sunlight_absorbed_by_an_opaque_piece_percent": 50, "daylight_through_a_10_nm_film_percent": 26, "width_of_hyperbolic_range_eV": 0.04, "absorption_of_a_small_sphere_in_water_um2_per_um3": {"400 to 700 nm": 10, "700 to 1350 nm": 6.0}, "mean_interband_ε2_from_800_to_2500_nm": 17}, "structure": {"cell": {"a": 2.864, "b": 18.3, "c": 2.879}, "sites": [["Ir", "4c", 0, 0.163, 0.25], ["Ga", "4c", 0, 0.4366, 0.25], ["B", "4c", 0, 0.7506, 0.25]], "relaxed_in": "r²SCAN", "starting_structure": "a calculated one from the Alexandria database"}, "ground_state": {"method": "r²SCAN", "program": "dft", "energy_above_hull_meV_per_atom": 85, "magnetic_order": "none"}, "notes_on_the_results": {"notes": ["The free electrons' plasma energy is 4.20 eV (3.6 along a, 3.1 along b and 5.6 along c). The plasmon is given for light polarised along c, where the crystal conducts best. That polarisation's ε₁ first rises through zero at 1.67 eV, but with an ε₂ of 9.8 that is too damped to count as a plasmon. The lowest zero that is sharp, or has little loss, is the plasmon at 22.20 eV.", "Up to 8 eV, the mean ε₂ of the transitions between bands has a local peak of 18 at 2.0 eV. For light polarised along c, the ε₂ of the transitions between bands is already over 1 at 0.3 eV, the lowest energy that is looked at, so no onset is given. A clear window, in which it stays under 1 just above the plasmon, is looked for only where the plasmon lies under 5 eV.", "At 633 nm, by axis, ε is 11 + 17i along a, 12 + 26i along b and 7.7 + 12i along c. Depending on the polarisation, it reflects 46% along a, 53% along b and 40% along c, a contrast of 13 points.", "The absorption of a small sphere of it in water has no strong, clear peak between 0.5 and 5 eV, but rises to 34 μm² per μm³ by 5 eV. The sphere's plasmon needs ε₁ near −3.5 and a small ε₂.", "From 0.49 eV to 1.66 eV, ε₁ is negative for one polarisation and positive for another, and that is the widest of several such stretches. But to count as hyperbolic it has to be larger in size than ε₂ in both, and no such range is 0.05 eV wide. Within that stretch it comes nearest at 1.00 eV, where ε is 1.7 + 15i along a, 17 + 17i along b and −21 + 20i along c."]}, "run_times": {"this_property": ["r²SCAN single point with independent-particle optics (6 atoms, 810 k-points, 69 bands, k·p interpolation between the k-points): 72 s on 4 vCPUs (AMD EPYC)."]}}